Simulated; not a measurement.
{"formula": "ThP7", "space_group": "P2_12_12_1", "property": "relaxed structure and formation energy", "method": {"name": "r²SCAN", "program": "our DFT code", "known_error": "On compounds other than oxides and halides in our tests, it missed measured formation enthalpies by 0.06 eV per atom and volumes by 1.6% on average. Its competing phases and elements may have used any of our builds. Put on one zero, their energies agreed within 0.13 meV per atom in nine of ten, but about one magnetic run in fifty ended in another state."}, "notes": ["A learned potential took the relaxation's first steps, and DFT finished it. No distortion of lower symmetry was looked for, except any that an order of spins or orbitals brings, so the crystal may be unstable against one.", "The hull is built from a list of measured and predicted phases of these elements, in the same method. Most of those were relaxed by a learned potential and then loosely by DFT, which in a few left the potential's cell as it was.", "In our tests the cohesive energies of Th to Cm missed by up to 1 eV per atom.", "The states at the Fermi level are averaged over about 0.1 eV.", "A label such as P1 counts that element's sites, in the structure's order.", "The formation energy is relative to fcc Th and black P (measured enthalpies usually start from red P or else from white P, which lies higher).", "Thorium has no stable isotope, so this crystal is radioactive."], "caution": "Some of these results are doubtful; see the notes after them.", "values": {"formation_energy_eV_per_atom": -0.46, "energy_above_hull_meV_per_atom": 29, "cohesive_energy_eV_per_atom": 4.16, "band_gap_eV": 0.0, "states_at_fermi_level_per_eV_per_atom": 0.11, "unenhanced_sommerfeld_coefficient_mJ_per_K2_per_mol_of_atoms": 0.27, "density_g_per_cm3": 4.9, "volume_Å3_per_atom": 19.02, "magnetic_order": "none", "formation_energy_with_spin_orbit_eV_per_atom": -0.459, "band_gap_with_spin_orbit_eV": 0.0, "states_at_fermi_level_with_spin_orbit_per_eV_per_atom": 0.11, "dimensions_of_bonding": 3, "is_polar": false, "nearest_neighbours_Å": {"P–P": 2.19, "Th–P": 2.96}, "neighbours": {"Th": "10 P at 2.96 to 3.24 Å [1 more P at 3.72 Å]", "P1 and P7": "2 P at 2.19 to 2.25 Å (99 to 107° apart) and 1 Th at 3.00 to 3.24 Å", "P2 and P6": "3 P at 2.20 to 2.26 Å and 1 Th at 3.05 to 3.14 Å", "P3, P4 and P5": "2 P at 2.19 to 2.26 Å (99 to 108° apart) and 2 Th at 2.96 to 3.03 Å"}, "lowest_mixture_of_other_formulas": [{"formula": "P", "space_group": "P2/c", "share_of_atoms": 0.708, "formation_energy_eV_per_atom": -0.02, "lies_below_the_elements_reference": true}, {"formula": "Th3P4", "space_group": "I-43d", "share_of_atoms": 0.292, "formation_energy_eV_per_atom": -1.63, "structure_is_from": "the Materials Project"}], "energy_above_that_mixture_meV_per_atom": 29}, "structure": {"cell": {"a": 5.678, "b": 10.26, "c": 10.45}, "sites": [["Th", "4a", 0.1367, 0.0124, 0.3305], ["P", "4a", 0.0107, 0.7573, 0.4995], ["P", "4a", 0.0482, 0.766, 0.7135], ["P", "4a", 0.0545, 0.0516, 0.0505], ["P", "4a", 0.1371, 0.5588, 0.7414], ["P", "4a", 0.1812, 0.7472, 0.2042], ["P", "4a", 0.2089, 0.5514, 0.9488], ["P", "4a", 0.2317, 0.2421, 0.5006]], "relaxed_in": "r²SCAN", "before_relaxation": {"source": "a calculated one from the Materials Project", "space_group": "P2_12_12_1", "cell": {"a": 5.633, "b": 10.261, "c": 10.456}, "sites": [["Th", "4a", 0.1372, 0.0107, 0.3308], ["P", "4a", 0.0099, 0.7589, 0.4987], ["P", "4a", 0.0494, 0.7682, 0.7138], ["P", "4a", 0.0585, 0.0514, 0.0514], ["P", "4a", 0.1367, 0.5585, 0.7399], ["P", "4a", 0.1779, 0.7458, 0.2046], ["P", "4a", 0.2079, 0.5508, 0.9483], ["P", "4a", 0.228, 0.2409, 0.5004]]}}, "notes_on_the_results": {"notes": ["The values with spin–orbit coupling rest on a further run, with no atom moved. All the others leave it out. In our tests on ThN and ThTe, the coupling raised the formation energy by 0.01 eV per atom in our DFT code, but by 0.06 and 0.03 in VASP. The coupling's change in the states at the Fermi level is only rough, above all near a band's edge, since its tetrahedra aren't corrected for the bands' curvature.", "Through its 10 P, Th shares corners with 6 Th.", "Another structure of this formula, one built by analogy with a form of LaP₇, in space group P2_1/c, lies 2 meV per atom below the crystal, which counts as a tie, and its volume is about 2% larger.", "The relaxed crystal is itself among the listed phases, one from the Materials Project, and the Materials Project or the COD lists a sample in its space group.", "No moments survive from a start with parallel spins."]}, "run_times": {"relaxation_and_ground_state": ["The learned potential PET-MAD, first guess at the structure, which DFT may not use (32 atoms): 9 s on 4 vCPUs (Intel Xeon).", "Our DFT code, r²SCAN single point (32 atoms, 16 k-points, spin-polarised): 78 s on 4 vCPUs (AMD EPYC).", "Our DFT code, r²SCAN single point, 3 runs (32 atoms): from 15 s (60 k-points, light settings) to 30 s (60 k-points, spin-polarised, light settings) on 16 vCPUs (AMD EPYC), summing to 75 s.", "Our DFT code, r²SCAN relaxation, 2 runs (32 atoms, 6 steps): 37 s (72 k-points) and 74 s (160 k-points) on 16 vCPUs (AMD EPYC).", "Our DFT code, r²SCAN single point with band energies (32 atoms, 72 k-points, bands at 102 k-points): 64 s on 16 vCPUs (AMD EPYC).", "Our DFT code, r²SCAN single point with density of states (32 atoms, 45 k-points, 360-point k-mesh for the density of states): 42 s on 16 vCPUs (AMD EPYC).", "Our DFT code, r²SCAN+SOC single point with density of states (32 atoms, 45 k-points, 360-point k-mesh for the density of states): 2.5 min on 16 vCPUs (AMD EPYC).", "Together these used 2.1 vCPU-hours."]}}